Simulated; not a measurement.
{"formula": "TiSb", "space_group": "P6_3/mmc", "property": "plasma frequency and Fermi velocity", "method": {"name": "r²SCAN", "program": "The DFT code and BoltzTraP2 26.3.1", "known_error": "In our tests on 28 metals, its plasma frequencies missed the measured ones by 13% in the median and were mostly too high, most of all in the magnets Fe and FeSn, at 1.7 and 2.6 times the measured."}, "notes": ["BoltzTraP2 interpolated the bands from 224 irreducible k-points. The sums over the Fermi surface are at 300 K, without spin–orbit coupling. The plasma frequency is Drude's, unscreened. All electrons are taken to have one mean free path λ, which isn't calculated. Correlations that make electrons heavier are left out.", "These are the figures of the magnetic order that is given, and can change much with that order.", "The remaining notes are on the crystal's structure and ground state.", "A crystal with this formula and space group has been made, but this one began from another, predicted structure, and needn't have the same arrangement of atoms."], "caution": "The crystal's structure or ground state is in some doubt; see the notes after the results.", "values": {"plasma_frequency_eV": 1.56, "rms_fermi_velocity_1e5_m_per_s": 1.98, "resistivity_times_mean_free_path_1e-16_ohm_m2": 45.8, "lowest_plasma_frequency_eV": 0.97, "highest_plasma_frequency_eV": 1.79, "resistivity_times_mean_free_path_along_best_axis_1e-16_ohm_m2": 36.7, "resistivity_times_mean_free_path_along_worst_axis_1e-16_ohm_m2": 90.4}, "structure": {"cell": {"a": 3.939, "c": 12.999}, "sites": [["Ti", "4f", "1/3", "2/3", 0.6201], ["Sb", "2a", 0, 0, 0], ["Sb", "2c", "1/3", "2/3", 0.25]], "relaxed_in": "r²SCAN", "starting_structure": "a calculated one from the Open Quantum Materials Database"}, "ground_state": {"method": "r²SCAN", "program": "dft", "energy_above_hull_meV_per_atom": 57, "magnetic_order": "antiferromagnetic"}, "notes_on_the_results": {"notes": ["The plasma frequency is 1.79 eV in the ab plane and 0.97 along c, with a root mean square of 1.56. On their own k-mesh, these sums have 0.52 states per eV and atom at the Fermi level.", "The resistivity times λ is 36.7 × 10⁻¹⁶ Ω m² in the ab plane and 90.4 along c, with a harmonic mean of 45.8.", "The remaining notes are on the crystal's structure and ground state.", "The crystal lies 57 meV per atom above another structure of this formula, a measured one (COD 1531830) in space group P6_3/mmc too but with its atoms arranged differently.", "Only some starts reach its moments, and DFT often gives such a metal moments that the real one lacks, so this one's may not be real."]}, "run_times": {"this_property": ["r²SCAN single point with band energies, 5 runs (8 atoms, 676 k-points, spin-polarised): from 24 s (bands at 57 k-points) to 61 s (bands at 320 k-points) on 16 vCPUs (Intel Xeon), summing to 3.0 min.", "BoltzTraP2, band interpolation and Boltzmann transport, 3 runs (8 atoms, 16 bands): from 6 s (57 irreducible k-points) to 7 s (224 irreducible k-points) on 4 vCPUs (AMD EPYC), summing to 20 s.", "Together these used 50 vCPU-minutes."]}}